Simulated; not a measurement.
{"formula": "Ba2InTaO6", "space_group": "Fm-3m", "property": "spin–orbit splittings at the band edges", "method": {"name": "r²SCAN with spin–orbit coupling", "program": "dft", "known_error": "In our tests on 11 semiconductors with no atom heavier than tellurium, r²SCAN's split-off energies were typically 5% under the measured ones (in Carrier and Wei, arXiv:cond-mat/0403409), while its gaps are usually too narrow, and its spin splittings have had only one test against measurement (Sakano et al., arXiv:1205.3005)."}, "notes": ["The bands, and so the gap, were made self-consistent with spin–orbit coupling, with no atom moved.", "The crystal has an inversion, which with time reversal keeps every level twofold, so no band's spins are split.", "The remaining notes are on the crystal's structure and ground state.", "In a wide-gap oxide of Ti, V, Nb, Ta, Mo or W, the gap in r²SCAN is typically 0 to 15% below the measured edge of absorption, by our tests."], "caution": "Some of these results are doubtful; see the notes after them.", "values": {"r²SCAN_gap_without_the_coupling_eV": 4.8, "r²SCAN_gap_with_the_coupling_eV": 4.75, "valence_top_at": "Γ", "conduction_bottom_at": "Γ", "valence_spin_splitting_meV": 0, "valence_spin_splitting_coefficient_α_eV_Å": 0, "conduction_spin_splitting_meV": 0, "conduction_spin_splitting_coefficient_α_eV_Å": 0}, "structure": {"cell": {"a": 8.305}, "sites": [["Ba", "8c", 0.25, 0.25, 0.25], ["In", "4a", 0, 0, 0], ["Ta", "4b", 0.5, 0.5, 0.5], ["O", "24e", 0.2604, 0, 0]], "relaxed_in": "r²SCAN", "starting_structure": "a calculated one from the Materials Project"}, "ground_state": {"method": "r²SCAN", "program": "dft", "energy_above_hull_meV_per_atom": 0, "magnetic_order": "none"}, "notes_on_the_results": {"notes": ["Without the coupling, the valence edge at Γ is a threefold level. With it, the second pair of levels there lies under 1 meV lower than the first, and the third 18 meV lower. The closest fit to one threefold level has a split-off energy of 18 meV. That doesn't count as a value, since without the coupling another level lies 398 meV lower, and the coupling here may be strong enough to mingle the two.", "Without the coupling, the conduction edge isn't a threefold level that lies clear of the other bands, so it gets no split-off energy."]}, "run_times": {"this_property": ["r²SCAN+SOC single point with band energies (10 atoms, 4×4×4 k-mesh, with a search for the band edges): 17 s on 16 vCPUs (AMD EPYC)."]}}